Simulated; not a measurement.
{"formula": "CsRbPtH2", "space_group": "R3m", "property": "point defect", "of": {"defect": "Rb vacancy"}, "method": {"name": "r²SCAN+rVV10 supercell at one k-point, searched from several starting structures in PBEsol, corrected for its size, and set against HSE06's band edges", "program": "VASP 6.6.1, with our DFT code for the band edges and the permittivity, and pydefect 0.10.1 for the correction"}, "notes": ["Charges from +3 to −1 were calculated, in a supercell of 50 atoms whose images lie 10.7 Å apart. There, at one mean-value k-point, away from Γ, VASP relaxed twelve defect structures with PBEsol, and then, with r²SCAN+rVV10, the best at each charge that the defect held. A relaxation stops, often at its first step in the second functional, once it is predicted to gain under 4 meV more in the first or 8 meV in the second, and that gain is counted. One that runs out of steps may have up to 50 meV left. The size correction (after Kumagai and Oba) uses a static permittivity of 5.5 to 5.9 by axis.", "The remaining notes are on the crystal's structure and ground state.", "The gap in r²SCAN+rVV10 is typically 20 to 30% too narrow, by our tests.", "With spin–orbit coupling a gap in r²SCAN+rVV10 is usually too narrow, so it needn't be nearer the real one than the gap without."], "caution": "Some of these results are doubtful; see the notes after them.", "values": {"stable_charges": null, "transition_levels": null, "formation_energy_with_fermi_level_at_valence_band_top_eV": null, "formation_energy_with_fermi_level_in_mid_gap_eV": null}, "structure": {"cell": {"a": 5.33, "c": 17.868}, "sites": [["Cs", "3a", 0, 0, 0], ["Rb", "3a", 0, 0, 0.4905], ["Pt", "3a", 0, 0, 0.7427], ["H", "3a", 0, 0, 0.6494], ["H", "3a", 0, 0, 0.8348]], "relaxed_in": "r²SCAN+rVV10", "starting_structure": "a calculated one from the Open Quantum Materials Database"}, "ground_state": {"method": "r²SCAN+rVV10", "program": "our DFT code", "energy_above_hull_meV_per_atom": 24, "magnetic_order": "none"}, "notes_on_the_results": {"notes": ["The band edges are HSE06's, by our DFT code, 3.2 eV apart. Aligned by the mean electrostatic potential, HSE06's valence-band top lies 0.37 eV below r²SCAN+rVV10's, and its conduction-band bottom 0.39 eV above r²SCAN+rVV10's, whose gap is 2.47 eV with the supercell's settings. These values leave out spin–orbit coupling, which narrows the ground state's gap by 0.45 eV. Unless it is said below, a deep level stays put while those edges move, so its depth changes by that edge's shift.", "The defect's levels aren't settled, since at a charge of +2 and 0 a run didn't finish or didn't settle, and at a charge of +3 the whole cell rearranged. Started from the same rearrangement, the perfect supercell gains nothing that matters in PBEsol, so the rearrangement is the defect's own, and reaches too far for this cell.", "The study goes on without counting those runs of the defect, so none of the numbers below is settled. That leaves no calculated state at a charge of +3 and +2, though one there may be stable. It may lie far lower, so any formation energy below may be far too high, and any charge beyond those that were calculated is a guess. As the Fermi level rises through the gap, the defect's charge goes from 0 to −1. (0/−1) lies 1.29 eV above the valence-band top and 1.94 eV below the conduction-band bottom: its hole traps itself on a single Pt (one with 2 H neighbours). That comes from the closed shell's own orbital, counted from the band edge, which avoids the self-interaction that spreads such a carrier. This level moves with that edge, so HSE06's shift is no part of its depth.", "At a charge of −1, its 4 nearest H (at first 2.84 to 3.08 Å away) move about 0.4 Å outwards, and its 3 nearest Pt (at first 3.40 Å away) move about 0.25 Å outwards. At a charge of 0 the defect has the trapped hole. 97% of its orbital is on one Pt. The Pt's 2 bonds to H, of 1.66 Å, hardly change.", "Formation energy, not settled: 2.20 eV with the Fermi level in mid-gap (2.52 eV at the valence-band top and 0.58 eV at the conduction-band bottom), under the conditions of growth that favour the defect most, with a chemical potential, counted from the element at 0 K, of 0.00 eV for Rb, in equilibrium with elemental Rb. These energies put the crystal 24 meV per atom above its competing phases of other formulas, which is within the functional's error, so it is taken as level with them, which narrows the chemical potentials' range or fixes them.", "At a charge of 0 the defect can capture an electron from the conduction-band bottom, which frees 1.94 eV. Its luminescence isn't settled, since its levels aren't, so these numbers are only for information. The atoms then move, by 6.4 amu^½ Å in mass-weighted distance, and give 0.47 eV to phonons, so the emission peaks at 1.47 eV. Of that relaxation, 0.23 eV is the correction for the cell's size, mostly for the ions' polarisation beyond it. The motion and its forces are only those within the cell. By the forces that set off that motion, the phonons' mean energy is 32 meV, and so the Huang–Rhys factor is 15. That makes the band 0.29 eV wide at half its height in the cold, and 0.39 eV at 300 K. The two states' parabolas cross 1.1 eV up, which is the classical barrier to capture without light. Any error in HSE06's gap passes into these energies.", "At a charge of +3 and +2 at least one starting structure didn't settle, or rearranged the whole cell, and is left out.", "These further numbers aren't settled. A state at a charge of +3 isn't counted, since the whole cell rearranged. If it is counted, then by r²SCAN+rVV10's own states, at +3, +1 and −1, without the trapped one, (+3/−1) lies 0.99 eV above the valence-band top."], "on_the_method": {"known_error": "This sort of defect wasn't checked systematically, but donors' levels deeper than 0.1 eV were 0.4 eV from measured ones on average, and anion vacancies' 0.6 eV; formation energies were 0.5 eV off for Schottky and Frenkel pairs, nearly all in halides, and a like calculation of neutral oxygen vacancies was 0.8 eV off."}}, "run_times": {"this_property": ["Our DFT code, r²SCAN single point, 2 runs (5 atoms): 4 s (108 k-points) and 7 s (245 k-points) on 4 vCPUs (AMD EPYC).", "Our DFT code, r²SCAN single point with band energies, 4 runs (5 atoms): from 4 s (196 k-points, bands at 4 k-points) to 8 s (108 k-points, bands at 38 k-points) on 4 vCPUs (AMD EPYC), summing to 27 s.", "Our DFT code, HSE06 single point with band energies, 2 runs (5 atoms, 108 k-points): 18 s (bands at 1 k-point) and 50 s (bands at 2 k-points) on 16 vCPUs.", "Our DFT code, r²SCAN DFPT Γ-point phonons, permittivity and Born charges with their ground state (5 atoms, 100 k-points, further k-points of its own for the field's response): 19 s on 4 vCPUs (AMD EPYC).", "pydefect, finite-size charge corrections, 20 runs: 2 to 5 s each on 4 vCPUs, summing to 53 s.", "Its runs, timed or not, include those on the perfect crystal, and any on an element, but not those behind its hull of competing phases."]}}